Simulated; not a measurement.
{"formula": "Sr(BF4)3", "space_group": "P6_3/m", "property": "band gap", "method": {"name": "HSE06, without phonons or spin–orbit coupling", "program": "dft", "known_error": "In our tests HSE06 and r²SCAN disagreed on which magnets are half-metals, as on Co₂MnSi and Co₂FeSi, and we have no test of one spin's gap against measurement."}, "notes": ["HSE06 exaggerates a metal's splitting of the spins, and can make a half-metal of one that really has no such gap, or no moments.", "The calculation keeps the crystal's symmetry, so it could miss a gap that needs orbitals or charges to order, or atoms to pair.", "The remaining notes are on the crystal's structure and ground state.", "Without a U, r²SCAN can turn an insulating oxide or halide with moments into a metal.", "r²SCAN can give a metal moments that are too large, or that the real one lacks, and can choose the wrong order."], "caution": "The crystal's structure or ground state is in some doubt; see the notes after the results.", "structure": {"cell": {"a": 9.129, "c": 6.111}, "sites": [["Sr", "2c", "1/3", "2/3", 0.25], ["B", "6h", 0.3926, 0.099, 0.25], ["F", "6h", 0.021, 0.4657, 0.25], ["F", "6h", 0.2182, 0.023, 0.25], ["F", "12i", 0.2016, 0.7457, 0.5629]], "relaxed_in": "r²SCAN", "starting_structure": "a calculated one from the Alexandria database"}, "values": {"band_gap_eV": 0.0, "gap_of_one_spin_eV": 11.13, "sizes_of_the_largest_moments_within_atomic_spheres_μB": {"F": 0.16}}, "ground_state": {"method": "r²SCAN", "program": "dft", "energy_above_hull_meV_per_atom": 53, "band_gap_eV": 0.0, "magnetic_order": "ferromagnetic", "kind_of_order_is_decided_in_this_method": false}, "notes_on_the_results": {"notes": ["The bands touch, cross or nearly do, so any gap is under 0.05 eV.", "The band edges aren't followed once the gap has closed, so how far the bands overlap or have crossed is unknown.", "It is a half-metal in HSE06: the majority spin has a gap of 11.13 eV, with the Fermi level about 0.9 eV above the gap's lower edge.", "In r²SCAN it is a half-metal too.", "The remaining notes are on the crystal's structure and ground state.", "The magnetic order is undecided, since a rougher run with opposed spins, which are slight within the atomic spheres, ended near or below parallel spins and wasn't followed up.", "The ground state's Fermi level lies less than 0.1 eV below a gap of about 9.5 eV, with 2 holes between them for every 32 atoms."]}, "run_times": {"this_property": ["HSE06 single point with band energies (32 atoms, 45 k-points, bands at 6 k-points, spin-polarised): 11 min on 16 vCPUs (AMD EPYC)."]}}